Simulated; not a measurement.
{"formula": "Ba3SrTa2O9", "space_group": "P6_3/mmc", "property": "electronic permittivity and Born charges", "method": {"name": "HSE06 perturbation theory, with the ions held, on the structure from r²SCAN", "program": "dft", "known_error": "In our tests of HSE06 on 19 crystals without moments, the electronic permittivity was typically 2% from the measured one, and at worst 35% too low."}, "notes": ["The indices and the reflectance, at normal incidence, hold well below the gap and above the vibrations, and the polarisability is by Clausius and Mossotti's relation. A single permittivity is a mean over directions, and the single index and the reflectance follow from the mean electronic permittivity. The principal indices are listed lowest first, and the birefringence is their spread.", "Tensors have x along a and y in the plane of a and b, and a Born tensor is that of the atom at its site's listed position, with a row for each direction of the field. An element's sites are numbered in the structure's order.", "The values leave out spin–orbit coupling.", "The remaining notes are on the crystal's structure and ground state.", "A real form can lie above another if it is made at high pressure or temperature. DFT can also misrank two forms, as r²SCAN puts rutile above anatase, and hcp Co above bcc.", "In a wide-gap oxide of Ti, V, Nb, Ta, Mo or W, the gap in r²SCAN is typically 0 to 15% below the measured edge of absorption, by our tests."], "caution": "Some of these results are doubtful; see the notes after them.", "values": {"electronic_permittivity": 3.53, "refractive_index": 1.88, "principal_refractive_indices": [1.823, 1.905, 1.905], "birefringence": 0.083, "reflectance_below_the_gap": 0.093, "electronic_polarisability_Å3_per_formula_unit": 27.2, "electronic_permittivity_tensor": [[3.63, 0, 0], [0, 3.63, 0], [0, 0, 3.32]], "born_charges_e": [{"site": "Ba1", "mean": 2.64, "tensor": [[2.96, 0, 0], [0, 2.96, 0], [0, 0, 2.0]]}, {"site": "Ba2", "mean": 2.75, "tensor": [[2.97, 0, 0], [0, 2.97, 0], [0, 0, 2.31]]}, {"site": "Sr", "mean": 3.05, "tensor": [[2.68, 0, 0], [0, 2.68, 0], [0, 0, 3.78]]}, {"site": "Ta", "mean": 4.97, "tensor": [[5.2, 0, 0], [0, 5.2, 0], [0, 0, 4.51]]}, {"site": "O1", "mean": -2.41, "tensor": [[-1.7, 0, 0], [0, -3.1, 0], [0, 0, -2.43]]}, {"site": "O2", "mean": -2.31, "tensor": [[-1.64, 0, 0], [0, -3.28, -0.92], [0, -0.98, -2.02]]}]}, "structure": {"cell": {"a": 6.025, "c": 15.852}, "sites": [["Ba", "2b", 0, 0, 0.25], ["Ba", "4f", "1/3", "2/3", 0.1237], ["Sr", "2a", 0, 0, 0], ["Ta", "4f", "1/3", "2/3", 0.6564], ["O", "6h", 0.5178, 0.0356, 0.25], ["O", "12k", 0.1731, 0.3462, 0.6021]], "relaxed_in": "r²SCAN", "starting_structure": "a calculated one from the Materials Project"}, "ground_state": {"method": "r²SCAN", "program": "dft", "energy_above_hull_meV_per_atom": 15, "magnetic_order": "none"}, "notes_on_the_results": {"notes": ["The structure's stability wasn't tested in HSE06. In r²SCAN a vibration at Γ is imaginary, at 121i cm⁻¹.", "The remaining notes are on the crystal's structure and ground state.", "The crystal lies 15 meV per atom above another structure of this formula, a measured one (COD 2020162) in space group P6_3/m."]}, "run_times": {"this_property": ["HSE06 single point (30 atoms, 9 k-points): 20 s on 16 vCPUs (AMD EPYC).", "HSE06 DFPT permittivity and Born charges with their ground state (30 atoms, 9 k-points): 3.4 min on 32 vCPUs (AMD EPYC).", "Together these used 1.9 vCPU-hours."]}}